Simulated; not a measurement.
{"formula": "HgO2", "space_group": "C2/m", "property": "Bader charges", "method": {"name": "r²SCAN+rVV10, with Bader's analysis of the density", "program": "our DFT code", "known_error": "In our tests on over 100 crystals, our DFT code's and VASP's mean charges of an element differed by 0.01 e in the median, and by about 0.3 e at most, in perchlorates, where our DFT code's match a calculation with all the electrons."}, "notes": ["A Bader charge is not an oxidation state: in a salt it's usually smaller, and in an alloy it also counts how the atoms share the space.", "Our own script averages the atoms' charges, and gives any maximum of the density on a bond between two like atoms of a non-metal or metalloid to those atoms.", "The values leave out spin–orbit coupling.", "The remaining notes are on the crystal's structure and ground state.", "A real form can lie above another if it is made at high pressure or temperature. DFT can also misrank two forms, as r²SCAN puts rutile above anatase, and hcp Co above bcc."], "caution": "The crystal's structure or ground state is in some doubt; see the notes after the results.", "values": {"mean_charges_e": {"Hg": 1.04, "O": -0.52}, "mean_basin_volumes_Å3": {"Hg": 20.0, "O": 11.3}}, "structure": {"cell": {"a": 4.685, "b": 4.915, "c": 4.093, "beta": 115.03}, "sites": [["Hg", "2a", 0, 0, 0], ["O", "4i", 0.4796, 0, 0.313]], "relaxed_in": "r²SCAN+rVV10", "starting_structure": "a measured one from the Crystallography Open Database"}, "ground_state": {"method": "r²SCAN+rVV10", "program": "our DFT code", "energy_above_hull_meV_per_atom": 320, "magnetic_order": "none"}, "notes_on_the_results": {"notes": ["The remaining notes are on the crystal's structure and ground state.", "The crystal's relaxation moved far from the starting structure.", "Its cell's c ends 16% longer than in the measured structure from which it began, which is beyond the usual error.", "Another structure of this formula, a measured one (COD 1539442) in space group Pbca, lies 18 meV per atom below the crystal.", "At its size, the gap in r²SCAN+rVV10 is typically 20 to 40% too narrow, by our tests, and can be under half the real one."]}, "run_times": {"this_property": ["Our DFT code, r²SCAN+rVV10 single point with Bader charges (3 atoms, 896 k-points): 6 s on 4 vCPUs (AMD EPYC)."]}}